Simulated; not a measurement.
{"formula": "MnV4O12", "space_group": "C2", "property": "orbital make-up of the electronic states", "method": {"name": "r²SCAN+U (U = 1.7 eV on Mn and 1 eV on V), with Löwdin's projections of the states", "program": "our DFT code", "known_error": "In our tests on eleven compounds of Cr to Ni, VASP's U, which acts on other orbitals than our DFT code's, gave the d states 1 to 9 points more of the valence edge, in one made the lowest empty state another band's, and moved the d states' centre up by up to 0.4 eV and the anion's p down by up to 0.6 in the five where those were compared, while another choice of orbitals often changes a share by 10 to 60% of itself."}, "notes": ["Our DFT code projects the states on free atoms' orbitals, made orthogonal by Löwdin's method, and our own script averages over energy, so counts and shares are approximate.", "A shell's centre is the mean energy of the middle 80% of its filled states, over all its element's atoms, and its marks are the means around their 10% and 90% points. Its count includes its share of the bonds, so a formally empty shell has one too.", "What a shell has below the lowest energy that is counted, as in the 2s bands of N, O and F, is left out, so its count can be short.", "Energies are from the valence-band top, and states are counted down to −12 eV. A shell may have gaps between its marks, so its centre is a mean and needn't be a level. Weight in a distant band can pull a mark far out, and the centre too.", "The U lowers the filled states of the shell that it acts on and raises the empty ones, so these figures depend on its size.", "The shares of the highest filled and the lowest empty state are means over any states that are degenerate with them. Those within 0.3 eV can differ, since a flatter band nearby can outweigh that state.", "The rest of the states lies in shells that aren't named, such as most elements' outer s, or in no orbital, as between the atoms. Most metals' empty p shells aren't projected on, so their neighbours' counts and shares take in part of that weight.", "The remaining notes are on the crystal's structure and ground state.", "In our tests on oxides, the gap in r²SCAN with a U missed measured ones by 0.5 eV on average, and was about as often too wide as too narrow.", "r²SCAN+U can choose the wrong magnetic order, or give one to a crystal that really has none."], "values": {"filled_shells": {"Mn 3d": {"electrons_per_atom": 4.7, "centre_eV": -4.12, "lower_mark_eV": -5.3, "upper_mark_eV": -1.2}, "V 3d": {"electrons_per_atom": 2.9, "centre_eV": -3.31, "lower_mark_eV": -4.6, "upper_mark_eV": -1.5}, "O 2p": {"electrons_per_atom": 4.7, "centre_eV": -2.41, "lower_mark_eV": -4.5, "upper_mark_eV": -0.6}}, "shares_within_0.3_eV_of_the_valence_band_top_percent": {"O 2p": 93, "Mn 3d": 3, "V 3d": 3, "the rest": 1}, "shares_within_0.3_eV_of_the_conduction_band_bottom_percent": {"Mn 3d": 40, "V 3d": 30, "O 2p": 22, "the rest": 8}, "shares_of_the_highest_filled_state_percent": {"O 2p": 92, "Mn 3d": 5, "V 3d": 2, "the rest": 1}, "shares_of_the_lowest_empty_state_percent": {"Mn 3d": 43, "V 3d": 30, "O 2p": 19, "the rest": 8}}, "structure": {"cell": {"a": 9.809, "b": 8.482, "c": 5.883, "beta": 109.69}, "sites": [["Mn", "2a", 0, 0.0056, 0], ["V", "4c", 0.1993, 0.6686, 0.983], ["V", "4c", 0.2201, 0.4902, 0.5095], ["O", "4c", 0.0997, 0.0054, 0.3308], ["O", "4c", 0.1208, 0.1702, 0.9538], ["O", "4c", 0.1307, 0.5763, 0.7022], ["O", "4c", 0.1318, 0.8544, 0.9602], ["O", "4c", 0.156, 0.5621, 0.2002], ["O", "4c", 0.1826, 0.3075, 0.4928]], "relaxed_in": "r²SCAN+U (U = 1.7 eV on Mn and 1 eV on V)", "starting_structure": "a calculated one from the Materials Project"}, "ground_state": {"method": "r²SCAN+U", "program": "our DFT code", "energy_above_hull_meV_per_atom": 66, "magnetic_order": "antiferromagnetic"}, "run_times": {"this_property": ["Our DFT code, r²SCAN+U single point with density of states (34 atoms, 45 k-points, 420-point k-mesh for the density of states, spin-polarised): 9.5 min on 16 vCPUs (AMD EPYC)."]}}